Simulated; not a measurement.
{"formula": "NaSbP2S6", "space_group": "P2_1", "property": "piezoelectric response", "method": {"name": "r²SCAN, from the Berry phases and stresses of strained cells, the Born charges and the vibrations at Γ, at 0 K", "program": "dft", "known_error": "In our tests of r²SCAN on three crystals like wurtzite, d₃₃ was 2 to 20% from the measured one, and a soft crystal's coefficients, or those whose electrons' and atoms' parts largely cancel, can be much further off."}, "notes": ["The coefficients are the independent ones of one domain, in Voigt's notation, with x along a and y in the plane of a and b. e is for a held strain, and d for a free crystal. Both change sign in the inverted crystal.", "The values leave out spin–orbit coupling.", "The remaining notes are on the crystal's structure and ground state.", "The gap in r²SCAN is typically 20 to 30% too narrow, by our tests.", "With spin–orbit coupling a gap in r²SCAN is usually too narrow, so it needn't be nearer the real one than the gap without."], "caution": "The crystal's structure or ground state is in some doubt; see the notes after the results.", "structure": {"cell": {"a": 6.549, "b": 7.71, "c": 9.41, "beta": 92.62}, "sites": [["Na", "2a", 0.1883, 0, 0.0081], ["Sb", "2a", 0.3212, 0.7017, 0.4801], ["P", "2a", 0.1911, 0.2905, 0.3151], ["P", "2a", 0.3149, 0.5007, 0.1788], ["S", "2a", 0.0685, 0.7016, 0.7748], ["S", "2a", 0.1027, 0.6887, 0.1935], ["S", "2a", 0.159, 0.4057, 0.5131], ["S", "2a", 0.3765, 0.3974, -0.0047], ["S", "2a", 0.4083, 0.0976, 0.3245], ["S", "2a", 0.4341, 0.0771, 0.6943]], "relaxed_in": "r²SCAN", "starting_structure": "a calculated one from the Materials Project"}, "values": {"largest_longitudinal_e_C_per_m2": 0.52, "largest_longitudinal_d_pC_per_N": 23.6, "largest_shear_d_pC_per_N": 23.4, "size_of_hydrostatic_d_pC_per_N": 23.3, "largest_longitudinal_g_mV_m_per_N": 194, "largest_thickness_coupling_k2_percent": 10.1, "largest_shear_thickness_coupling_k2_percent": 4.7, "largest_clamped_film_e31f_C_per_m2": 0.38, "largest_harvesting_figure_GPa": 0.98, "e_C_per_m2": {"e14": 0.15, "e16": -0.2, "e21": -0.25, "e22": -0.52, "e23": -0.28, "e25": 0.09, "e34": 0.08, "e36": -0.01}, "d_pC_per_N": {"d14": 13.1, "d16": -20.5, "d21": 0.9, "d22": -23.6, "d23": -0.6, "d25": 8.4, "d34": 6.1, "d36": -1.5}, "elastic_constants_GPa": {"C11": 31.3, "C12": 12.4, "C13": 10.6, "C22": 22.4, "C23": 12.6, "C33": 25.9, "C44": 14.1, "C55": 11.6, "C66": 11.0, "C15": 2.2, "C25": 0.4, "C35": 2.5, "C46": 1.6}}, "ground_state": {"method": "r²SCAN", "program": "dft", "energy_above_hull_meV_per_atom": 5, "magnetic_order": "none"}, "notes_on_the_results": {"notes": ["The longitudinal e is largest in size along b, at −0.52 C/m². Of that, +0.03 comes from the electrons with the atoms held, and −0.55 from the atoms' shifts.", "A plate's most nearly longitudinal thickness vibration has a coupling k² of up to 10.1%, with the plate's normal along b. Along it, the static permittivity with the cell held is 12.2, and the stiffness against stretching is 22 GPa. A shear thickness vibration's k² is up to 4.7%, with the normal along (x, y, z) = (0.22, 0.90, 0.38). Its motion is along (x, y, z) = (0.26, −0.63, 0.73), with an e of 0.23 C/m² in size and a stiffness at zero field of 8.7 GPa. The static permittivity along that normal is 13.6.", "In a film that its substrate holds in the plane, the transverse coefficient e₃₁,f, which is the charge on its faces for a stretch in the plane, is up to 0.38 C/m² in size, with the film's normal along (x, y, z) = (0.35, 0.61, 0.71). With that normal, e₃₁,f is −0.38 C/m² for a stretch along (x, y, z) = (0.13, 0.72, −0.68), against −0.09 for one across that. Of the −0.38, −0.07 comes from the electrons with the atoms held, and −0.31 from the atoms' shifts, to which the vibration at 68 cm⁻¹ (58% S, 16% Na, 14% P and 12% Sb, by kinetic energy) gives −0.18. The harvesting figure e₃₁,f²/ε is up to 0.98 GPa, with the normal along (x, y, z) = (0.32, 0.63, 0.70), where the film's relative permittivity is 16.9.", "In size, the largest longitudinal d is 23.6 pC/N, along b. The largest voltage coefficient g of a plate with electrodes on its faces, which is d over the free crystal's permittivity, both along its normal, is 194 mV m/N, along b. The largest shear coefficient of any cut is 23.4 pC/N in size, with the field along (x, y, z) = (0.54, 0.76, 0.35), and the shear in a plane that contains the field. The hydrostatic coefficient, which is the polarisation that an equal pressure on all sides gives, is 23.3 pC/N in size. For a field along the polar axis, in whichever sense gives the larger result, the least of the three principal strain coefficients is −4.4 pC/N.", "The remaining notes are on the crystal's structure and ground state.", "The crystal lies 5 meV per atom above another structure of this formula, one from the Materials Project in space group P2_1/c."]}, "run_times": {"this_property": ["r²SCAN DFPT Γ-point phonons, permittivity and Born charges with their ground state (20 atoms, 36 k-points, further k-points of its own for the field's response): 2.1 min on 16 vCPUs (Intel Xeon).", "r²SCAN DFPT Γ-point phonons with their ground state (20 atoms, 120 k-points): 5.0 min on 16 vCPUs (Intel Xeon).", "r²SCAN single point with Berry-phase polarisation, 5 runs (20 atoms, 48 k-points): 40 to 46 s each on 4 vCPUs (Intel Xeon), summing to 3.5 min.", "r²SCAN single point with Berry-phase polarisation, 4 runs (20 atoms, 48 k-points): 12 to 17 s each on 16 vCPUs (Intel Xeon), summing to 56 s.", "Together these used 2.4 vCPU-hours."]}}